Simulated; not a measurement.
{"formula": "KLiSO4", "space_group": "P6_3", "property": "band gap", "method": {"name": "HSE06, without phonons or spin–orbit coupling, but for the values that name the coupling", "program": "dft"}, "notes": ["HSE06's band edges were sought on its k-mesh, at points where the ground state's bands lie at or near their edges, and where its own levels pointed to a narrower gap. So a place that symmetry doesn't fix is usually taken from those bands, and is only rough.", "Coordinates of k are in the reciprocal axes of the conventional cell."], "values": {"band_gap_eV": 7.28, "gap_type": "indirect", "valence_top_at": "near k = (0, 0, 0.33)", "conduction_bottom_at": "Γ", "least_direct_gap_eV": 7.36, "least_direct_gap_at": "near k = (0, 0, 0.07)", "band_gap_with_spin_orbit_eV": 7.28}, "structure": {"cell": {"a": 5.11, "c": 8.71}, "sites": [["K", "2a", 0, 0, 0], ["Li", "2b", "1/3", "2/3", 0.1871], ["S", "2b", "1/3", "2/3", 0.7983], ["O", "2b", "1/3", "2/3", 0.9683], ["O", "6c", 0.0574, 0.3946, 0.7432]], "relaxed_in": "r²SCAN", "starting_structure": "a measured one from the Crystallography Open Database"}, "ground_state": {"method": "r²SCAN", "program": "dft", "energy_above_hull_meV_per_atom": 0, "band_gap_eV": 6.11, "magnetic_order": "none"}, "notes_on_the_results": {"notes": ["At their nearest, the two edges' k-points lie 0.24 Å⁻¹ apart.", "Spin–orbit coupling doesn't change the gap in r²SCAN on this structure, and so is taken not to change HSE06's."], "on_the_method": {"known_error": "In our tests on 19 crystals other than halides to which it gave over 6 eV, HSE06 missed the measured gap, mostly an edge of absorption, by 0.65 eV on average, and was usually too narrow."}}, "run_times": {"this_property": ["HSE06 single point with band energies (14 atoms, 48 k-points, bands at 5 k-points): 24 s on 16 vCPUs (AMD EPYC).", "r²SCAN+SOC single point with band energies (14 atoms, 75 k-points, with a search for the band edges over many further k-points): 21 s on 16 vCPUs (AMD EPYC).", "Together these used 12 vCPU-minutes.", "Of these, the runs added for a study of the band edges with spin–orbit coupling (methods run: r²SCAN+SOC) used 5.6 vCPU-minutes.", "A calculation may also rest on runs that weren't added for it."]}}